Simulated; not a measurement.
{"formula": "Mg3ZnO4", "space_group": "Cm", "property": "infrared spectrum", "method": {"name": "r²SCAN, from the harmonic vibrations at Γ and the Born charges", "program": "dft", "known_error": "In our tests of r²SCAN on 200 measured infrared and Raman lines of 41 crystals, half of the frequencies were within 1.6% and nine in ten within 7%, soft ones worst, but no intensity was compared with a measurement."}, "notes": ["By symmetry, the optical modes are 14A′ + 7A″, seen in both Raman and infrared spectra.", "The lines are at their harmonic, transverse frequencies. Stability away from Γ wasn't calculated. Intensities are areas, averaged over directions and for a mole of the formula as it's written. A relative one has the largest as 100. Brackets give the direction of the field that is absorbed. Only the main shares of the kinetic energy are given. A line with no motion named may still stretch bonds.", "The remaining notes are on the crystal's structure and ground state.", "The gap in r²SCAN is typically 20 to 30% too narrow, by our tests."], "caution": "The crystal's structure or ground state is in some doubt; see the notes after the results.", "structure": {"cell": {"a": 11.656, "b": 3.274, "c": 5.655, "beta": 119}, "sites": [["Mg", "2a", 0, 0, 0], ["Mg", "2a", 0.2488, 0, 0.915], ["Mg", "2a", 0.498, 0, 0.5028], ["Zn", "2a", 0.7461, 0, 0.4172], ["O", "2a", 0.0554, 0, 0.723], ["O", "2a", 0.3032, 0, 0.3046], ["O", "2a", 0.5503, 0, 0.2197], ["O", "2a", 0.8053, 0, 0.8086]], "relaxed_in": "r²SCAN", "starting_structure": "an ordered model of a disordered alloy, made by putting other elements into a structure from the Materials Project or the Crystallography Open Database and relaxing it with the learned potential PET-OMat"}, "values": {"infrared_active_lines": 21, "strongest_line_cm-1": 445, "its_intensity_km_per_mol": 828, "total_intensity_km_per_mol": 4055, "highest_polar_longitudinal_frequency_cm-1": 702, "lines": [{"frequency_cm-1": 137, "symmetry": "A″ (∥ b)", "relative_intensity": 0, "raman_active": true, "kinetic_energy": "Zn 53%, Mg 26%, O 21%"}, {"frequency_cm-1": 149, "symmetry": "A′ (⊥ b)", "relative_intensity": 0, "raman_active": true, "kinetic_energy": "Zn 38%, Mg 37%, O 26%"}, {"frequency_cm-1": 155, "symmetry": "A′ (⊥ b)", "relative_intensity": 0, "raman_active": true, "kinetic_energy": "Zn 42%, Mg 34%, O 24%"}, {"frequency_cm-1": 166, "symmetry": "A′ (⊥ b)", "relative_intensity": 0, "raman_active": true, "kinetic_energy": "Mg 65%, O 34%"}, {"frequency_cm-1": 197, "symmetry": "A″ (∥ b)", "relative_intensity": 0, "raman_active": true, "kinetic_energy": "Mg 62%, O 35%"}, {"frequency_cm-1": 223, "symmetry": "A″ (∥ b)", "relative_intensity": 0, "raman_active": true, "kinetic_energy": "Mg 65%, O 35%"}, {"frequency_cm-1": 358, "symmetry": "A′ (⊥ b)", "relative_intensity": 31, "raman_active": true, "kinetic_energy": "O 46%, Mg 29%, Zn 26%", "motion": "stretches Zn–O"}, {"frequency_cm-1": 372, "symmetry": "A′ (⊥ b)", "relative_intensity": 14, "raman_active": true, "kinetic_energy": "Mg 37%, O 36%, Zn 27%", "motion": "stretches Zn–O"}, {"frequency_cm-1": 420, "symmetry": "A″ (∥ b)", "relative_intensity": 50, "raman_active": true, "kinetic_energy": "O 87%", "motion": "stretches Zn–O"}, {"frequency_cm-1": 445, "symmetry": "A′ (⊥ b)", "relative_intensity": 100, "raman_active": true, "kinetic_energy": "Mg 64%, O 36%", "motion": "stretches Mg–O"}, {"frequency_cm-1": 473, "symmetry": "A′ (⊥ b)", "relative_intensity": 7, "raman_active": true, "kinetic_energy": "Mg 81%, O 19%"}, {"frequency_cm-1": 491, "symmetry": "A′ (⊥ b)", "relative_intensity": 57, "raman_active": true, "kinetic_energy": "Mg 55%, O 45%", "motion": "stretches Mg–O"}, {"frequency_cm-1": 506, "symmetry": "A′ (⊥ b)", "relative_intensity": 30, "raman_active": true, "kinetic_energy": "O 64%, Mg 35%", "motion": "stretches Mg–O"}, {"frequency_cm-1": 515, "symmetry": "A′ (⊥ b)", "relative_intensity": 10, "raman_active": true, "kinetic_energy": "O 57%, Mg 43%", "motion": "stretches Mg–O"}, {"frequency_cm-1": 532, "symmetry": "A″ (∥ b)", "relative_intensity": 38, "raman_active": true, "kinetic_energy": "O 64%, Mg 36%", "motion": "stretches Mg–O"}, {"frequency_cm-1": 536, "symmetry": "A′ (⊥ b)", "relative_intensity": 78, "raman_active": true, "kinetic_energy": "O 62%, Mg 38%", "motion": "stretches Mg–O"}, {"frequency_cm-1": 539, "symmetry": "A′ (⊥ b)", "relative_intensity": 3, "raman_active": true, "kinetic_energy": "O 97%", "motion": "stretches Mg–O"}, {"frequency_cm-1": 540, "symmetry": "A″ (∥ b)", "relative_intensity": 2, "raman_active": true, "kinetic_energy": "O 64%, Mg 36%", "motion": "stretches Mg–O"}, {"frequency_cm-1": 542, "symmetry": "A″ (∥ b)", "relative_intensity": 69, "raman_active": true, "kinetic_energy": "O 63%, Mg 37%", "motion": "stretches Mg–O"}, {"frequency_cm-1": 553, "symmetry": "A′ (⊥ b)", "relative_intensity": 0, "raman_active": true, "kinetic_energy": "O 96%", "motion": "stretches Mg–O"}, {"frequency_cm-1": 555, "symmetry": "A′ (⊥ b)", "relative_intensity": 1, "raman_active": true, "kinetic_energy": "O 96%", "motion": "stretches Zn–O and Mg–O"}]}, "ground_state": {"method": "r²SCAN", "program": "dft", "energy_above_hull_meV_per_atom": 82, "magnetic_order": "none"}, "notes_on_the_results": {"notes": ["The Born charges, as means over directions and each element's atoms, are 1.86 for Mg, 1.96 for Zn and −1.89 for O.", "The remaining notes are on the crystal's structure and ground state.", "Another structure of this formula, one from the Materials Project in space group Pm-3m, lies 60 meV per atom below the crystal."]}, "run_times": {"this_property": ["r²SCAN DFPT Γ-point phonons, permittivity and Born charges with their ground state (8 atoms, 96 k-points, further k-points of its own for the field's response): 18 s on 16 vCPUs (Intel Xeon)."]}}